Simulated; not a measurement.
{"property": "binding energies and charge levels of a defect pair", "host": "In₀.₅Ga₀.₅As, with In and Ga in alternate (001) planes (the real alloy is mostly random)", "formula": "InGaAs2", "space_group": "P-4m2", "defect": "Te on a site of As next to a vacancy of Ga", "symbol": "Te_As–v_Ga", "method": "The defects' values and the gaps are calculated by DFT, and not measured. The main ones are the hybrid HSE06's, with r²SCAN's beside them where those were obtained. The program is the DFT code, a plane-wave PAW code, at 420 eV, with one mean-value k-point in each supercell. In every functional the cell is held at r²SCAN's lattice, and the host's sites and the distances between them are r²SCAN's. At each charge r²SCAN relaxed many starts in the small cell (sites, bonds made or broken, spins and random moves), and the best of those in the main cell. HSE06 then relaxed the best few at the charges that might be stable, with further starts where a carrier might settle on one atom. In the main cell the lowest states' energies add r²SCAN's change from that k-point to a 2×2×2 mesh. Charged cells have Kumagai and Oba's correction (Phys. Rev. B 89, 195205), by our own code, with the static permittivity. Band edges are the perfect crystal's in the same functional, a hybrid's from a coarse mesh plus r²SCAN's change to a fine one, and they aren't shifted to the measured gap. As a check of the size, r²SCAN's lowest structures were relaxed again in the large cell. There is no spin–orbit coupling, dispersion term or vibrational energy. Each run's spin is collinear and fixed. Open shells with no net spin were tried only on dangling bonds in a covalent crystal, or where some moments had turned over by themselves. Holes on separate anions were mostly tried only with parallel spins, so their net spin is undecided.", "known_error": "Against 60 measured levels of pairs, most of them in Si and none a deep one in an oxide, this method's HSE06 missed by 0.09 eV on average and by at most 0.42, so close levels or spins may be in the wrong order, and 14 of the 60 came out metastable or at or beyond a band's edge. Against 18 measured binding energies HSE06 missed by 0.21 eV on average and by at most 0.74, nearly always binding too strongly. Other functionals' values weren't checked against measurements. Levels in wide-gap oxides and nitrides are probably less sure, since they move with the share of exact exchange. The large cell moved about 95% of r²SCAN's levels and bindings by 0.09 eV or less, though it tends to move a layered host's further. Searching 61 defects again, with three times the random moves, found a lower state in HSE06 for 5 of them, by 0.2 to 0.5 eV, and at 7 of 183 stable charges.", "definitions": "The two parts are nearest neighbours of their kinds of site, and an interstitial lies beside its partner or on an atom beside it. A binding energy is the separate parts' energy less the pair's, so it's positive where they attract. At a fixed charge the parts share it in the cheapest way that their counted states allow, which may leave a hole (h⁺) or an electron (e⁻) to the crystal. At a given Fermi level each has its own stable charge, and electrons come and go at that level. A neutral defect is the lowest of its neutral state and its charged ones with their carriers given to the crystal, at the band's edge or self-trapped. Each charge has the lowest sites, shape and spin that were found for it, so a level may join states on unlike sites. Levels are thermodynamic. Stable charges, structures and unlabelled values are HSE06's. A level at or just beyond an edge is of a localised state, and may lie inside the real gap, above all where HSE06's is too narrow. Another functional's values are for the same charges, from its own valence band, and may lie outside its own gap. They're left out where no such state was obtained in it, or its lowest isn't counted. A state isn't counted if a carrier has over 30% of its weight spread on the far half of the atoms, so shallow, hydrogen-like levels are missing, and such a donor or acceptor shows as charged across the gap. Nor is one in which the host breaks down at an extreme charge, by joining its anions with more holes than the parts bring or by further atoms leaving their sites, though most that have a milder charge's shape do count, as do most pairs with v_O at +2. Such states weren't searched in full. A state's energy is its cell's less the perfect cell's, with its electrons exchanged at the valence band's top and no reservoir for its atoms. Its nearest atoms are in Å from its middle. An atom's moment is the spin in its share of the cell, which can be a neighbour's dangling bond's. A small v is a vacancy.", "notes_with_values_in_HSE06_unless_they_name_another_method": ["Some of these results are doubtful; see the notes after them."], "band_gap_eV": {"HSE06": 0.63, "r2SCAN": 0.29}, "binding_energies": {"at_fixed_charge": [{"reaction": "Te_As(+1) + v_Ga(-2) → Te_As–v_Ga(-1)", "binding_eV": {"HSE06": 1.07, "r2SCAN": 1.07, "r2SCAN_in_the_large_cell": 1.01}}, {"reaction": "Te_As(+1) + v_Ga(-3) → Te_As–v_Ga(-2)", "binding_eV": {"HSE06": 1.28, "r2SCAN": 1.25, "r2SCAN_in_the_large_cell": 1.22}}], "by_fermi_level_in_HSE06": [{"fermi_level": "the valence band's top", "reaction": "Te_As(+1) + v_Ga(-1) + e⁻ → Te_As–v_Ga(-1)", "doubt": "Undecided, since in HSE06 it would move by -0.6 eV with the rearranged states that aren't counted.", "binding_eV": {"HSE06": 0.74}}, {"fermi_level": "mid-gap", "reaction": "Te_As(+1) + v_Ga(-1) + e⁻ → Te_As–v_Ga(-1)", "binding_eV": {"HSE06": 1.05}}, {"fermi_level": "the conduction band's bottom", "reaction": "Te_As(+1) + v_Ga(-3) → Te_As–v_Ga(-2)", "binding_eV": {"HSE06": 1.28}}], "between_neutral_defects_in_HSE06": {"binding_eV": {"HSE06": 1.37}, "with_their_carriers_in_the_crystal": ["Te_As–v_Ga(-1)", "Te_As(+1)", "v_Ga(-1)"]}, "further_apart_in_r2SCAN": {"charge": -2, "about": "Some pairings beyond nearest neighbours, on the nearest pair's kinds of site, each relaxed once at its spin, with no search. A negative energy means that it's bound more strongly.", "pairings": [{"sites_apart_Å": 4.84, "energy_above_the_nearest_pair_eV": {"r2SCAN": 0.53}}, {"sites_apart_Å": 5.01, "energy_above_the_nearest_pair_eV": {"r2SCAN": 0.54}}]}}, "stable_charges_in_HSE06": [-1, -2], "charge_transition_levels": [{"transition": "(-1/-2)", "above_valence_band_eV": {"HSE06": 0.34, "r2SCAN": 0.23, "r2SCAN_in_the_large_cell": 0.2}, "below_conduction_band_in_HSE06_eV": 0.29}], "parts_alone": {"Te_As": {"stable_charges_in_HSE06": [1], "charge_transition_levels": []}, "v_Ga": {"stable_charges_in_HSE06": [-1, -2, -3], "charge_transition_levels": [{"transition": "(-1/-2)", "above_valence_band_eV": {"HSE06": 0.33, "r2SCAN": 0.25, "r2SCAN_in_the_large_cell": 0.21}, "below_conduction_band_in_HSE06_eV": 0.3}, {"transition": "(-2/-3)", "above_valence_band_eV": {"HSE06": 0.55, "r2SCAN": 0.41, "r2SCAN_in_the_large_cell": 0.41}, "below_conduction_band_in_HSE06_eV": 0.08}]}}, "states": [{"method": "HSE06, with r²SCAN's change to the finer mesh in its energy", "charge": -1, "stable_for_fermi_levels_eV": [0.0, 0.34], "net_spin_μB": 1, "structure": "One Te lies on a 4-fold site of As, with 1 Ga at 2.66 Å and 2 In at 2.79 Å. A 4-fold site of Ga is empty, 2.31 Å from the Te. Its largest moments, in μB, are 0.50 on As.", "energy_eV": {"HSE06": 1659.478}, "of_which_Kumagai_Oba_correction_eV": 0.111, "nearest_atoms": ["Te -0.97 0.00 -0.63", "As 1.01 1.89 1.79", "As 1.03 -1.92 1.79", "As 3.08 -0.01 -0.68", "Ga -3.30 0.00 0.66", "In -1.14 2.16 -2.39", "In -1.13 -2.16 -2.38"], "next_state_found": {"method": "HSE06, with r²SCAN's change to the finer mesh in its energy", "higher_by_eV": {"HSE06": 0.06}, "net_spin_μB": 1, "structure": "One Te lies on a 4-fold site of As, with 1 Ga at 2.66 Å and 2 In at 2.80 Å. A 4-fold site of Ga is empty, 2.28 Å from the Te. Its largest moments, in μB, are 0.17 on As and 0.16 on As."}}, {"method": "HSE06, with r²SCAN's change to the finer mesh in its energy", "charge": -2, "stable_for_fermi_levels_eV": [0.34, 0.63], "net_spin_μB": 0, "structure": "One Te lies on a 4-fold site of As, with 1 Ga at 2.65 Å and 2 In at 2.79 Å. A 4-fold site of Ga is empty, 2.30 Å from the Te.", "energy_eV": {"HSE06": 1659.819}, "of_which_Kumagai_Oba_correction_eV": 0.368, "nearest_atoms": ["Te 0.00 -0.97 0.62", "As 0.00 2.86 0.55", "As -1.92 0.99 -1.81", "As 1.92 0.99 -1.81", "Ga 0.00 -3.29 -0.66", "In -2.15 -1.10 2.39", "In 2.15 -1.10 2.39"]}], "search": {"charges_tried": [-4, -3, -2, -1, 0, 1, 2], "r2SCAN_relaxations_in_the_small_cell": 344, "r2SCAN_relaxations_in_the_main_cell": 71, "HSE06_relaxations": 5}, "host_crystal": {"lattice": "relaxed in r²SCAN", "primitive_cell_Å": ["4.1527 0.0000 0.0000", "0.0000 4.1527 0.0000", "0.0000 0.0000 5.9236"], "atoms_Å": ["In 0.0000 0.0000 0.0000", "Ga 2.0764 2.0764 2.9618", "As 0.0000 2.0764 1.5987", "As 2.0764 0.0000 4.3249"], "static_permittivity_in_r2SCAN_xx_yy_zz": [13.7, 13.7, 13.3], "supercells": {"small": {"atoms": 64, "nearest_image_Å": 11.7}, "main": {"atoms": 216, "nearest_image_Å": 17.6, "matrix": [[3, -3, 0], [3, 3, 0], [0, 0, 3]], "k_point": [0.23, -0.23, -0.25]}, "large": {"atoms": 408, "nearest_image_Å": 24.2}}}, "notes_on_the_results": {"notes_with_values_in_HSE06_unless_they_name_another_method": ["v_Ga(-1) has another spin within 0.1 eV, so its spin is undecided.", "In r²SCAN, at some Fermi levels, the atoms of v_Ga are lower as another defect of charge +1, which isn't counted. There: One As lies on a 4-fold site of Ga, with 3 As at 2.48 to 2.51 Å. A 4-fold site of As is empty, 2.41 Å from the As. Of the host's other atoms, these have drawn together: In–In from 4.15 to 3.02 Å.", "v_Ga(+3) has a state in which atoms of the host have joined or left their sites to take the further holes, which isn't counted. It would lie under the less positive charges for a Fermi level below 0.16 eV."]}, "run_times": ["search of many r²SCAN relaxations, four at a time, in the small cell, 12 runs (63 to 64 atoms): 1,350 to 2,874 s each on 16 vCPUs (AMD EPYC).", "r²SCAN relaxation, in the main cell, 74 runs: 7 to 26 s each on one H100.", "HSE06 band edges, in the primitive cell (4 atoms): 13 s on 32 vCPUs (AMD EPYC).", "r²SCAN band edges, in the primitive cell, 2 runs (4 atoms): 5 to 14 s each on 32 vCPUs (AMD EPYC).", "HSE06 relaxation, in the main cell, 6 runs: 20 to 81 s each on one H100.", "r²SCAN single point, in the main cell on 2×2×2 k-points, 11 runs: 12 to 23 s each on one H100.", "r²SCAN single point, in the main cell, 4 runs: 5 to 8 s each on one H100.", "r²SCAN relaxation, in the large cell, 4 runs: 15 to 65 s each on one H100."]}